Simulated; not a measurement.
{"formula": "La3BO3N2", "space_group": "Pnma", "property": "Seebeck coefficient against doping and temperature", "of": {"carriers": "electrons"}, "method": {"name": "Boltzmann equation at a constant relaxation time, on HSE06's bands with spin–orbit coupling, as our own script fitted them to its levels and r²SCAN's", "program": "The DFT code and BoltzTraP2 26.3.1", "known_error": "In our only tests with gaps over 1 eV in r²SCAN, on three oxides and TiCoSb, whose gaps reach 2.2 eV, it fell short of all 14 measured coefficients, typically by a third. Our checks add no k-points between the lines that a note describes, so a value can occasionally be off by several times what they show, above all where many bands cross near an edge, as in a supercell."}, "notes": ["Each mass is that of one parabolic band with as many electrons and the same conductivity or Seebeck coefficient.", "The values without an axis are for grains of all orientations side by side.", "While one sign of carrier conducts, the coefficient depends on how the relaxation time changes with energy, and not on its length. The second set of values has scattering in proportion to the density of states, which in doped crystals missed measurements by more, nearly always falling short, and sometimes had the wrong sign.", "The highest power factor is sought among the dopings of 10¹⁷ to 10²¹ per cm³ that give the coefficient the carriers' own sign, and leave the Fermi level within 0.5 eV of the gap.", "Doping only moves the Fermi level in the static crystal's bands, which is crude at 10²¹ per cm³. Phonon drag and polarons are left out, and whether the crystal can be so doped or so heated isn't calculated.", "The remaining notes are on the crystal's structure and ground state.", "The gap in r²SCAN is typically 20 to 30% too narrow, by our tests."], "caution": "Some of these results are doubtful; see the notes after them.", "structure": {"cell": {"a": 12.721, "b": 3.706, "c": 11.029}, "sites": [["La", "4c", 0.1146, 0.25, 0.1101], ["La", "4c", 0.1275, 0.25, 0.7253], ["La", "4c", 0.3844, 0.25, 0.9172], ["B", "4c", 0.2902, 0.25, 0.4181], ["O", "4c", 0.4032, 0.25, 0.4211], ["O", "4c", 0.4464, 0.25, 0.7102], ["O", "4c", 0.4668, 0.25, 0.1102], ["N", "4c", 0.2329, 0.25, 0.5319], ["N", "4c", 0.2384, 0.25, 0.3002]], "relaxed_in": "r²SCAN", "starting_structure": "a calculated one from the Materials Project"}, "values": {"net_doping_per_cm3": [1e+18, 1e+19, 1e+20, 1e+21], "seebeck_coefficient_microvolt_per_K": {"300 K": [-429, -236, -82, null], "600 K": [-520, -324, -145, null], "900 K": [-573, -376, -188, null]}, "seebeck_coefficient_with_scattering_by_density_of_states_microvolt_per_K": {"300 K": [-384, -195, -54, null], "600 K": [-473, -278, -107, null], "900 K": [-525, -328, -146, null]}, "seebeck_coefficient_by_axis_microvolt_per_K": {"a": {"300 K": [-429, -236, -82, null], "600 K": [-520, -324, -145, null], "900 K": [-573, -375, -187, null]}, "b": {"300 K": [-430, -237, -83, null], "600 K": [-521, -325, -146, null], "900 K": [-576, -378, -191, null]}, "c": {"300 K": [-427, -234, -79, null], "600 K": [-518, -321, -144, null], "900 K": [-570, -373, -185, null]}}, "conductivity_over_relaxation_time_1e18_per_ohm_m_s": {"300 K": [0.047, 0.47, 4.6, null], "600 K": [0.047, 0.46, 4.6, null], "900 K": [0.046, 0.46, 4.5, null]}, "conductivity_over_relaxation_time_by_axis_1e18_per_ohm_m_s": {"a": {"300 K": [0.044, 0.44, 4.3, null], "600 K": [0.044, 0.44, 4.3, null], "900 K": [0.043, 0.43, 4.2, null]}, "b": {"300 K": [0.063, 0.63, 6.2, null], "600 K": [0.063, 0.63, 6.2, null], "900 K": [0.062, 0.62, 6.2, null]}, "c": {"300 K": [0.035, 0.35, 3.2, null], "600 K": [0.033, 0.33, 3.2, null], "900 K": [0.032, 0.32, 3.2, null]}}, "fermi_level_above_the_conduction_band_bottom_eV": {"300 K": [-0.06, 0.0, 0.12, null], "600 K": [-0.18, -0.06, 0.11, null], "900 K": [-0.32, -0.14, 0.07, null]}, "conductivity_mass_in_electron_masses": {"300 K": [0.59, 0.6, 0.61, null], "600 K": [0.61, 0.61, 0.62, null], "900 K": [0.62, 0.62, 0.62, null]}, "seebeck_mass_in_electron_masses": {"300 K": [0.6, 0.61, 0.61, null], "600 K": [0.61, 0.62, 0.63, null], "900 K": [0.62, 0.62, 0.62, null]}, "highest_power_factor_over_relaxation_time_1e10_W_per_m_K2_s": {"300 K": 3.3, "600 K": 9.8, "900 K": 17}, "doping_at_that_power_factor_per_cm3": {"300 K": 4e+19, "600 K": 1e+20, "900 K": 2e+20}, "seebeck_coefficient_at_that_power_factor_microvolt_per_K": {"300 K": -129, "600 K": -126, "900 K": -144}, "gap_of_these_bands_eV": 2.15}, "ground_state": {"method": "r²SCAN", "program": "dft", "energy_above_hull_meV_per_atom": 7, "magnetic_order": "none"}, "notes_on_the_results": {"notes": ["The bands are r²SCAN's, corrected by a fit to HSE06's own levels at 36 k-points. Near the edges the fit misses a point that is left out of it by about 2 meV, on average.", "The bands have a gap of 2.15 eV, against a gap of 1.50 eV in r²SCAN with spin–orbit coupling. HSE06 places f bands only roughly, so these results would be unreliable if the narrow f bands of La lay near a band edge, which this calculation doesn't tell.", "The sums count the calculated bands' states within 1.2 eV of the band edges, with BoltzTraP2's limit on the Fermi function's argument (fd._FD_XMAX) set to 60. For the second set, our script finds the mean squared velocity at each energy in bins of 0.005 meV, on up to eight randomly shifted k-meshes.", "BoltzTraP2 interpolated the bands from 387 k-points that symmetry leaves distinct, and misses further points near the edges by about 2 meV. The crystal's lattice planes lie up to 12.7 Å apart, so each k-point near a band edge was put on a line of 16 across the zone, at right angles to those planes. As a check, the sums were repeated with lines of half as many, and with a Fourier series that is smoother from one line to the next, each time with other random shifts. That changes the given tables of Seebeck coefficients and conductivities by 2% or less, with a coefficient's size taken as at least 86 μV/K and at most 500.", "A null Seebeck coefficient at one doping is where the Fermi level would lie over 0.5 eV beyond the gap, which wasn't calculated."]}, "run_times": {"this_property": ["r²SCAN+SOC single point with band energies, 5 runs (36 atoms, 20 k-points): from 79 s (bands at 37 k-points) to 2.5 min (bands at 50 k-points) on 16 vCPUs, summing to 8.8 min.", "Gaussian-process model of a hybrid's correction to the bands, 3 runs: 1 to 2 s each on 4 vCPUs (AMD EPYC), summing to 4 s.", "HSE06+SOC single point with band energies, 5 runs (36 atoms, 10 k-points, bands at 6 k-points, light settings): 2.5 to 3.6 min each on 32 vCPUs (Intel Xeon), summing to 15 min.", "r²SCAN+SOC single point with band energies, 5 runs (36 atoms, 20 k-points, bands at 59 k-points): 5.0 to 9.2 min each on 16 vCPUs (Intel Xeon), summing to 34 min.", "BoltzTraP2, band interpolation and Boltzmann transport, 3 runs (36 atoms, 14 bands): from 14 s (209 irreducible k-points) to 19 s (387 irreducible k-points) on 4 vCPUs (AMD EPYC), summing to 50 s.", "Together these used 19 vCPU-hours."]}}